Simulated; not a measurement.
{"material": "MnAs on AlSb(001)", "family": "semiconductors under one contact", "design": {"semiconductor": "AlSb", "face": "(001)", "contact": "MnAs"}, "method": "Our DFT code. The contact is strained by up to 7% to fit the semiconductor's face, in up to eight orientations. For each, the learned potential PET-MAD searches where the two crystals end and how their outer atoms lie. Cells are ranked by its interface energy plus its energy for straining 1 nm of the contact. The lowest four, of those within 0.4 J/m² of the lowest, are relaxed in r²SCAN with PAW at 480 eV. Each alternates semiconductor and contact, with no vacuum and two interfaces, which are searched separately. Unless the face is polar, its barrier is the mean of the two. The electrostatic potential in the semiconductor's middle places the bulk's HSE06 band edges against r²SCAN's Fermi level, and the result is the mean over the cells. A cell's k-mesh is shifted to leave out the zone's centre and its other high-symmetry points, so that r²SCAN's narrow gap holds the Fermi level back less. VASP supplied the edges' small steps from the k-mesh to the true extrema, and the valence edge's rise by spin–orbit coupling.", "check_against_measurements": {"summary": "The calculated electron barriers were compared with 84 published values, for cleanly laid metals and a few silicides on 16 semiconductors, and their difference between two semiconductors under one contact was 0.42 eV off (root mean square), or 0.38 eV without two partly finished cases. Diamond, SiC, GaN and ZnO were then set aside, as their barriers had been 0.6 to 1.2 eV off in separate checks of changing the contact, and on the other eleven it was 0.30 eV off, against 0.58 eV for predicting none, with barriers that were 0.16 eV too low on average, and nearly 0.4 eV on ZnS, ZnTe and CdTe. The difference between two contacts on one III–V crystal was worse than predicting none, and so was that between two nitrides or other such compounds on Si or Ge. On Ge, counting a later comparison, six of the seven contacts that were calculated under 0.35 eV measure 0.49 to 0.60. The ordered alloys, InAs, GaSb, AlSb, AlP, BP, BAs, BeTe, CdSe, the polar faces of CdS, compound contacts on any of these but Si and Ge, hole barriers, interface energies and the effect of changing the face are unchecked.", "properties": {"electron barrier": {"bar": "missed, with an error in a change of 0.42 eV, against a bar of 0.40 and 1.50 for predicting no change, once two partly finished cases are counted", "least_change_taken_as_resolved": "0.45 eV"}}, "failed": {"a barrier's change between two contacts on one III–V crystal": "an error in a change of 0.22 eV, against a bar of 0.40 and 0.17 for predicting no change", "a barrier's change between two nitrides or other such compounds on Si or Ge": "an error in a change of 0.36 eV, against a bar of 0.40 and 0.26 for predicting no change"}}, "no_result": "1 of its 1 cells gave no result, as their electrons didn't reach self-consistency, their distances or energies were impossible, or their runs were lost.", "run_times": ["structure search with the learned potential PET-MAD (107 atoms): 488 s on 16 vCPUs (Intel Xeon)."]}